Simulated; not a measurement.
{"formula": "ScRu2IrC", "space_group": "P4/mmm", "property": "orbital make-up of the electronic states", "method": {"name": "r²SCAN, with Löwdin's projections of the states", "program": "our DFT code", "known_error": "In our tests on 61 crystals, our DFT code and VASP agreed within 0.05 eV on a centre and 1 point on a share nine times in ten, but another choice of orbitals often changes a share by 10 to 60% of itself, and typically moves a centre by 0.1 eV, or by 0.3 for an early metal's d and 0.7 for a metal's p."}, "notes": ["Our DFT code projects the states on free atoms' orbitals, made orthogonal by Löwdin's method, and our own script averages over energy, so counts and shares are approximate.", "A shell's centre is the mean energy of the middle 80% of its filled states, over all its element's atoms, and its marks are the means around their 10% and 90% points. Its count includes its share of the bonds, so a formally empty shell has one too.", "Energies are from the Fermi level, and states are counted down to −12 eV, or −17 for Sc 3d and C 2p. A shell may have gaps between its marks, so its centre is a mean and needn't be a level. Weight in a distant band can pull a mark far out, and the centre too.", "Densities of states are of both spins, and are converged to about 5%, except beside narrow peaks and in dips. Those at the Fermi level are averaged over about 0.1 eV, so beside a steep edge they take in its tail.", "The rest of the states lies in shells that aren't named, such as most elements' outer s, or in no orbital, as between the atoms. Most metals' empty p shells aren't projected on, so their neighbours' counts and shares take in part of that weight.", "The d shell of Sc is wide enough to take in part of the neighbours' states, so its weight in the filled states and at the Fermi level can be too high.", "These states are calculated without spin–orbit coupling, which would split Ir 5d."], "structure": {"cell": {"a": 4.082, "c": 4.029}, "sites": [["Sc", "1a", 0, 0, 0], ["Ru", "2e", 0, 0.5, 0.5], ["Ir", "1c", 0.5, 0.5, 0], ["C", "1d", 0.5, 0.5, 0.5]], "relaxed_in": "r²SCAN", "starting_structure": "a calculated one from the Alexandria database"}, "values": {"filled_shells": {"Sc 3d": {"electrons_per_atom": 1.7, "centre_eV": -2.57, "lower_mark_eV": -4.9, "upper_mark_eV": -0.8}, "Ru 4d": {"electrons_per_atom": 7.1, "centre_eV": -2.63, "lower_mark_eV": -5.7, "upper_mark_eV": -0.8}, "Ir 5d": {"electrons_per_atom": 7.7, "centre_eV": -3.59, "lower_mark_eV": -6.4, "upper_mark_eV": -1.2}, "C 2p": {"electrons_per_atom": 3.2, "centre_eV": -6.31, "lower_mark_eV": -8.3, "upper_mark_eV": -3.1}}, "states_at_the_fermi_level_per_eV_per_atom": 0.29, "mean_states_per_eV_per_atom_in_ranges_from_the_fermi_level": {"−1.5 to 0 eV": 0.86, "−0.3 to 0 eV": 0.3, "0 to 0.3 eV": 0.31, "0 to 1.5 eV": 0.4}, "shares_at_the_fermi_level_percent": {"Ru 4d": 70, "Ir 5d": 20, "Sc 3d": 2, "C 2p": 1, "the rest": 7}, "states_at_the_fermi_level_per_eV_per_atom_of_its_element": {"Sc 3d": 0.03, "Ru 4d": 0.51, "Ir 5d": 0.28, "C 2p": 0.016}}, "ground_state": {"method": "r²SCAN", "program": "our DFT code", "energy_above_hull_meV_per_atom": 68, "magnetic_order": "none"}, "notes_on_the_results": {"notes": ["Within 1.5 eV of the Fermi level the density of states, per eV and atom and averaged over about 0.1 eV, is highest (1.52) at −1.00 eV. It stays above half of that from −2.73 to −0.68 eV, which reaches beyond those 1.5 eV. Within 1.5 eV of the Fermi level it is lowest (0.12) at +1.10 eV."]}, "run_times": {"this_property": ["Our DFT code, r²SCAN single point with density of states (5 atoms, 9×9×9 k-mesh, 16×16×16 k-mesh for the density of states): 34 s on 4 vCPUs (Intel Xeon)."]}}